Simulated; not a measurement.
{"formula": "La5NbN6", "space_group": "C2/m", "property": "orbital make-up of the electronic states", "method": {"name": "r²SCAN, with Löwdin's projections of the states", "program": "our DFT code", "known_error": "In our tests on 61 crystals, our DFT code and VASP agreed within 0.05 eV on a centre and 1 point on a share nine times in ten, but another choice of orbitals often changes a share by 10 to 60% of itself, and typically moves a centre by 0.1 eV, or by 0.3 for an early metal's d and 0.7 for a metal's p."}, "notes": ["Our DFT code projects the states on free atoms' orbitals, made orthogonal by Löwdin's method, and our own script averages over energy, so counts and shares are approximate.", "A shell's centre is the mean energy of the middle 80% of its filled states, over all its element's atoms, and its marks are the means around their 10% and 90% points. Its count includes its share of the bonds, so a formally empty shell has one too.", "What a shell has below the lowest energy that is counted, as in the 2s bands of N, O and F, is left out, so its count can be short.", "Energies are from the Fermi level, and states are counted down to −12 eV. A shell may have gaps between its marks, so its centre is a mean and needn't be a level. Weight in a distant band can pull a mark far out, and the centre too.", "Densities of states are of both spins, and are converged to about 5%, except beside narrow peaks and in dips. Those at the Fermi level are averaged over about 0.1 eV, so beside a steep edge they take in its tail.", "The rest of the states lies in shells that aren't named, such as most elements' outer s, or in no orbital, as between the atoms. Most metals' empty p shells aren't projected on, so their neighbours' counts and shares take in part of that weight.", "The d shell of La is wide enough to take in part of the neighbours' states, so its weight in the filled states and at the Fermi level can be too high.", "The f shell of La is empty in the free atom, so its count is mixed in from other states, and its weight in the filled states and at the Fermi level depends much on the projection."], "values": {"filled_shells": {"La 5d": {"electrons_per_atom": 1.5, "centre_eV": -2.95, "lower_mark_eV": -4.5, "upper_mark_eV": -0.5}, "La 4f": {"electrons_per_atom": 0.2, "centre_eV": -2.46, "lower_mark_eV": -4.2, "upper_mark_eV": -0.8}, "Nb 4d": {"electrons_per_atom": 2.9, "centre_eV": -3.86, "lower_mark_eV": -4.5, "upper_mark_eV": -2.2}, "N 2p": {"electrons_per_atom": 4.0, "centre_eV": -3.11, "lower_mark_eV": -4.5, "upper_mark_eV": -1.9}}, "states_at_the_fermi_level_per_eV_per_atom": 0.24, "mean_states_per_eV_per_atom_in_ranges_from_the_fermi_level": {"−1.5 to 0 eV": 0.11, "−0.3 to 0 eV": 0.22, "0 to 0.3 eV": 0.29, "0 to 1.5 eV": 0.45}, "shares_at_the_fermi_level_percent": {"La 5d": 65, "N 2p": 14, "La 4f": 10, "Nb 4d": 7, "the rest": 4}, "states_at_the_fermi_level_per_eV_per_atom_of_its_element": {"La 5d": 0.38, "La 4f": 0.058, "Nb 4d": 0.19, "N 2p": 0.07}}, "structure": {"cell": {"a": 6.252, "b": 10.851, "c": 6.2, "beta": 109.25}, "sites": [["La", "2a", 0, 0, 0], ["La", "4g", 0, 0.3373, 0], ["La", "4h", 0, 0.1675, 0.5], ["Nb", "2d", 0, 0.5, 0.5], ["N", "4i", 0.2841, 0, 0.7303], ["N", "8j", 0.2169, 0.357, 0.7184]], "relaxed_in": "r²SCAN", "starting_structure": "a calculated one from the Alexandria database"}, "ground_state": {"method": "r²SCAN", "program": "our DFT code", "energy_above_hull_meV_per_atom": 53, "magnetic_order": "none"}, "notes_on_the_results": {"notes": ["Within 1.5 eV of the Fermi level the density of states, per eV and atom and averaged over about 0.1 eV, is highest (0.64) at +1.40 eV. Within 1.5 eV of the Fermi level it is lowest (0.010) at −1.35 eV."]}, "run_times": {"this_property": ["Our DFT code, r²SCAN single point with density of states (12 atoms, 294 k-points, 1,859-point k-mesh for the density of states): 51 s on 16 vCPUs (AMD EPYC)."]}}